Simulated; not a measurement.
{"formula": "SrHfO3", "space_group": "Pm-3m", "property": "large polarons", "method": {"name": "r²SCAN, by Fröhlich's model and Feynman's solution of it, from the band masses, the Born charges and the vibrations at Γ", "program": "dft", "known_error": "In our tests on six simple semiconductors and halides, the electrons' coupling lay within 20% of the value that follows from measurements in five (listed by Devreese, arXiv:cond-mat/0004497) and was half of it in CuCl (whose measured phonon we took from memory), and holes, edges of d or f bands and compounds of Pb, Bi or Po weren't tested."}, "notes": ["Spin–orbit coupling is left out. Where the edge is made of the p, d or f levels of Hf, it can change a mass severalfold, and the other values change with the mass.", "Masses are in electron masses, at the polar phonons' energy from each band edge, and α is the Fröhlich coupling. The model leaves out short-range forces, which can trap a carrier whatever its α.", "The remaining notes are on the crystal's structure and ground state.", "The gap in r²SCAN is typically 20 to 30% too narrow, by our tests."], "caution": "Some of these results are doubtful; see the notes after them.", "structure": {"cell": {"a": 4.118}, "sites": [["Sr", "1a", 0, 0, 0], ["Hf", "1b", 0.5, 0.5, 0.5], ["O", "3c", 0, 0.5, 0.5]], "relaxed_in": "r²SCAN", "starting_structure": "a calculated one from the Materials Project"}, "values": {"electron_frohlich_coupling": null, "electron_polaron_binding_meV": null, "electron_polaron_mass_m_e": null, "hole_frohlich_coupling": null, "hole_polaron_binding_meV": null, "hole_polaron_mass_m_e": null, "mean_longitudinal_polar_phonon_meV": null}, "ground_state": {"method": "r²SCAN", "program": "dft", "energy_above_hull_meV_per_atom": 39, "magnetic_order": "none"}, "notes_on_the_results": {"notes": ["A vibration at Γ is too near zero to tell whether the crystal would distort. It lies at 14i cm⁻¹, and its kinetic energy is 58% Sr and 37% O.", "ε∞ is 4.06. What follows is for the undistorted crystal, and leaves out any vibration that stays imaginary with the long wave's own field. By the others, 1/ε∞ − 1/ε₀, as a mean over directions, is 0.247. The longitudinal polar modes that screen most lie between 15 and 94 meV. One mean stands for them only roughly. Of all this, only ε∞ counts as a value.", "Electrons, at Γ: the conductivity mass is 0.52, and α uses ⟨√m⟩² = 0.56, over 3 bands. Summed over the polar modes, α is 2.97, and with a mean phonon of 57 meV the length √(ħ/2mω) is 10.9 Å. The polaron is bound by 177 meV, and its mass is 1.0. The bands' mixing, which is left out, would make the polaron heavier. By direction and band, the masses run from about 0.35 to 1.8 or more, so one mass stands for them only roughly. None of these numbers for the electrons counts as a value, since the crystal may distort.", "Holes, at R: the conductivity mass is 2.0, and α uses ⟨√m⟩² = 1.8, over 3 bands. Summed over the polar modes, α is 5.41, and with a mean phonon of 57 meV the length √(ħ/2mω) is 6.0 Å. The polaron is bound by 335 meV, and its mass is 11. With the band's anisotropy, the coupling is taken to add to the polaron's mass as α = 5.64 would in a round band. The bands' mixing, which is left out, would make the polaron heavier. By direction and band, the masses run from about 0.90 to 12 or more, so one mass stands for them only roughly. The polaron's mass is unsure, since at so strong a coupling it rises steeply with any error in α, and the carrier may trap itself. None of these numbers for the holes counts as a value, since the crystal may distort.", "The remaining notes are on the crystal's structure and ground state.", "The crystal lies 39 meV per atom above another structure of this formula, one from the Materials Project in space group Pnma."]}, "run_times": {"this_property": ["r²SCAN DFPT Γ-point phonons, permittivity and Born charges with their ground state (5 atoms, 128 k-points, 128-point k-mesh for the field's response in a reduced basis): 1.8 min on 4 vCPUs (AMD EPYC).", "r²SCAN single point with band energies, 2 runs (5 atoms, 128 k-points, bands at 49 k-points): 4 s each on 4 vCPUs (AMD EPYC).", "Together these used 7.5 vCPU-minutes."]}}